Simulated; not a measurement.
{"series": "Ca on Ti's site in different crystals", "what_changes": "the host, in order of its band gap", "about": "These values are gathered from the members' own records, and the series may have further members that aren't given here. A pair of members is compared in the methods that have both. The methods disagree on it if two put it in opposite orders, each by more than any stated margin, and it's otherwise too close to tell if one is within that margin. Signs are counted likewise. A percentage is null where the mean size is within the margin. Agreement between methods doesn't show that they're right.", "quantities": [{"quantity": "the acceptor level, at which it turns negative, in eV above the valence-band top", "methods_and_checks": ["Each member is one guest atom in a supercell at one k-point, corrected for the cell's size, and usually by a larger cell in r²SCAN, which in narrow gaps has four. With VASP its structures were searched for in PBEsol and relaxed in r²SCAN, with rVV10 where that is named. The hybrids HSE06 and DD-RSH-CAM, in our DFT code, start mainly from those and from each other's, and r²SCAN's levels are set against HSE06's band edges, so the three aren't independent. Spin–orbit coupling is left out. Where an element has several sites, members may be on different ones. A value that isn't settled is left out, and the members' own records have further doubts. On 104 measured levels r²SCAN was 14% of the gap off on average, which passed our mark. It missed on 3d metals on a site and in Ge. On 105 measured levels HSE06 was 13% of the gap off on average, which passed our mark. It missed on 3d metals on a site, on interstitials and in Ge. On 98 measured levels DD-RSH-CAM was 16% of the gap off on average, which passed our mark. It missed on 3d metals on a site, on interstitials, in Ge, on single acceptors, on interstitial hydrogen and on 3d metals. The tests of the method as it's run here weren't blind: the calculation, and our rules for which values count, were refined after results on those cases had been seen, though nothing was fitted to them. In earlier blind tests against measurement, all three passed our mark on hydrogen and missed it on single donors, and r²SCAN passed it on 3d metals and missed it on single acceptors. A level in the gap is never negative, so the tally of signs says nothing here."], "members": [{"member": "PbTiO3 (P4mm)", "note": "It is (0/−2) in each method.", "r²SCAN": 0.3, "HSE06": 0.32, "DD-RSH-CAM": 0.59}, {"member": "TiO2 (P4_2/mnm)", "note": "It is (0/−2) in each method.", "r²SCAN": 0.54, "HSE06": 0.76, "DD-RSH-CAM": 1.07}, {"member": "BaTiO3 (P4mm)", "note": "It is (0/−2) in HSE06. It rests on a trapped carrier's orbital in r²SCAN. It rests on an O–O bond that is hardly bound to the guest, if at all, in HSE06 and DD-RSH-CAM. The host is probably unstable at 0 K.", "r²SCAN": 0.28, "HSE06": 0.5, "DD-RSH-CAM": 1.04}, {"member": "SrTiO3 (Pm-3m)", "note": "It is (0/−2) in each method. The host is probably unstable at 0 K.", "r²SCAN": 0.67, "HSE06": 0.77, "DD-RSH-CAM": 1.29}, {"member": "TiO2 (I4_1/amd)", "note": "It is (0/−2) in r²SCAN and HSE06.", "r²SCAN": 1.07, "HSE06": 1.32, "DD-RSH-CAM": 1.85}, {"member": "BaTiO3 (R3m)", "note": "It is (0/−2) in each method.", "r²SCAN": 0.71, "HSE06": 0.94, "DD-RSH-CAM": 1.55}], "agreement": {"margin": 0.05, "all methods": {"on_each_member's_sign": {"agree": 6, "disagree": 0}, "on_each_pair's_order": {"agree": 11, "disagree": 0, "too_close_to_tell": 4}}, "HSE06 against r²SCAN": {"on_each_member's_sign": {"agree": 6, "disagree": 0}, "on_each_pair's_order": {"agree": 12, "disagree": 0, "too_close_to_tell": 3}, "mean_difference": 0.173, "mean_absolute_difference_as_percent_of_the_mean_size": 29.1, "mean_absolute_difference_in_changes_between_members_as_percent_of_their_mean_size": 29.0}, "DD-RSH-CAM against r²SCAN": {"on_each_member's_sign": {"agree": 6, "disagree": 0}, "on_each_pair's_order": {"agree": 12, "disagree": 0, "too_close_to_tell": 3}, "mean_difference": 0.637, "mean_absolute_difference_as_percent_of_the_mean_size": 107.0, "mean_absolute_difference_in_changes_between_members_as_percent_of_their_mean_size": 68.5}}}, {"quantity": "formation energy from the elements at 0 K, with the Fermi level in mid-gap, in eV", "methods_and_checks": ["The guest comes from its element at 0 K, and any atom that it replaces returns to its own, so no compound limits their chemical potentials. The Fermi level is in the middle of HSE06's gap, and each method has its own lowest charge there. The elements have r²SCAN's structures and magnetic orders in each method, but for weak moments and moves worth under 0.05 eV, and any change that r²SCAN found in a larger supercell is added in each. Unless it's noted otherwise, the r²SCAN and rev-vdW-DF2 values are VASP's, shifted by our DFT code's difference from it on single points in r²SCAN. The HSE06 value comes from the same code and supercells as its levels, with no dispersion forces. The rev-vdW-DF2 value comes from single points in VASP on r²SCAN's structures and spins, at each charge within 0.5 eV of the lowest in r²SCAN. HSE06's and rev-vdW-DF2's formation energies haven't been checked against measurements."], "members": [{"member": "PbTiO3 (P4mm)", "note": "HSE06's value rests on elemental Ti, and a hybrid is poorly suited to a metal with partly filled d bands.", "r²SCAN": 2.54, "HSE06": 2.78, "rev-vdW-DF2": 2.18}, {"member": "TiO2 (P4_2/mnm)", "note": "HSE06's value rests on elemental Ti, and a hybrid is poorly suited to a metal with partly filled d bands.", "r²SCAN": 3.4, "HSE06": 3.62, "rev-vdW-DF2": 2.93}, {"member": "BaTiO3 (P4mm)", "note": "HSE06's value rests on elemental Ti, and a hybrid is poorly suited to a metal with partly filled d bands. The host is probably unstable at 0 K.", "r²SCAN": 3.63, "HSE06": 3.52, "rev-vdW-DF2": 3.33}, {"member": "SrTiO3 (Pm-3m)", "note": "HSE06's value rests on elemental Ti, and a hybrid is poorly suited to a metal with partly filled d bands. The host is probably unstable at 0 K.", "r²SCAN": 4.89, "HSE06": 4.87, "rev-vdW-DF2": 4.4}, {"member": "TiO2 (I4_1/amd)", "r²SCAN": 4.69, "rev-vdW-DF2": 4.18}, {"member": "BaTiO3 (R3m)", "note": "HSE06's value rests on elemental Ti, and a hybrid is poorly suited to a metal with partly filled d bands.", "r²SCAN": 3.47, "HSE06": 3.38, "rev-vdW-DF2": 3.16}], "agreement": {"margin": 0.1, "all methods": {"on_each_member's_sign": {"agree": 6, "disagree": 0}, "on_each_pair's_order": {"agree": 13, "disagree": 1, "too_close_to_tell": 1}}, "rev-vdW-DF2 against r²SCAN": {"on_each_member's_sign": {"agree": 6, "disagree": 0}, "on_each_pair's_order": {"agree": 14, "disagree": 0, "too_close_to_tell": 1}, "mean_difference": -0.407, "mean_absolute_difference_as_percent_of_the_mean_size": 10.8, "mean_absolute_difference_in_changes_between_members_as_percent_of_their_mean_size": 10.8}, "HSE06 against r²SCAN": {"on_each_member's_sign": {"agree": 5, "disagree": 0}, "on_each_pair's_order": {"agree": 8, "disagree": 0, "too_close_to_tell": 2}, "mean_difference": 0.048, "mean_absolute_difference_as_percent_of_the_mean_size": 3.8, "mean_absolute_difference_in_changes_between_members_as_percent_of_their_mean_size": 20.5}}}]}